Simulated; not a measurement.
{"pair": "Lu–Bi", "atomic_numbers": [71, 83], "series": ["Short-range repulsion between Lu and another atom", "Short-range repulsion between Bi and another atom"], "about": "The energy of two neutral atoms as they're pushed together, over that of the separate atoms in the same method. It sets how an ion scatters and slows in plasma etching, sputtering and implantation. Each value is that of the lowest electronic state found with the nuclei at rest. A real collision can be too fast to stay in that state, and can eject electrons, and in a solid the neighbours change the last few eV.", "method": "All-electron calculations in PySCF, spin-unrestricted, with scalar relativity (spin-free X2C), Gaussian nuclei, density fitting and no spin–orbit coupling. The basis is Dyall's uncontracted all-electron triple-zeta one, to which we added even-tempered diffuse functions, and d and f functions in its gaps. It has no counterpoise correction. Of the functionals, r²SCAN is the main one, and only ωB97M-V has a term for dispersion.", "search": "At each distance r²SCAN searched the spins and the numbers of filled σ, π, δ and φ orbitals, in the like double-zeta basis, with real orbitals and the symmetry C2v. It moved one electron at a time, tried the neighbouring distances' configurations and orbitals, and tried opposite spins on the two atoms. The other methods ranked up to twelve of its configurations within 2 eV of its lowest, in that basis. Its own lowest few and each of theirs were then run in the triple-zeta basis, where each method gives its lowest. They all start from r²SCAN's orbitals, so they can miss a state that it puts higher or lacks, as where Hartree–Fock would part the two spins further, or slide into another of the same symmetry. No solution's stability was tested, so one may be a saddle point, and too high. For each free atom, up to eight within 2 eV were run in every method. A d-block atom was also run from every high-spin filling of its s and d orbitals, and of their hybrids. Under about 100 eV, Hartree–Fock then made a like search of its own for the pair, and gives the lower of its two results. MP2 and CCSD(T) weren't run on that search's states.", "correlated_methods": "CCSD(T) is unrestricted MP2 in the triple-zeta basis, plus the difference between CCSD(T) and MP2 in the double-zeta one, without its highest empty orbitals. For the pair it's the lowest over the configurations that are lowest in r²SCAN, ωB97M-V or MP2. A run with an amplitude over 0.6 has broken down, and isn't counted, for the pair or for an atom. CCSD(T) also needs the same Hartree–Fock determinant in both bases. So under 100 eV it isn't given where a jump in the difference between their MP2 correlation energies suggests otherwise, as at about 0.2% of points. MP2 and CCSD(T) correlate the outer 38 of the 154 electrons, and are given only at distances where a gap still lies between those and the rest. In MP2 tests of four heavy pairs that freeze shallow shells, that raised the repulsion by up to 4% at 20 to 110 eV, and by up to 16% at a few eV.", "formulas": "ZBL, Kr–C and Molière aren't calculations of this pair. They're the general screened Coulomb formulas that simulators of sputtering and implantation use, with the last two on Firsov's screening length, as in SDTrimSP's manual (Mutzke et al., report IPP 2019-02).", "numerical_checks": "A sample of 89 pairs was searched again, about twice as widely. Atoms with open d shells are the hardest to search, and there is one such atom in 39 of those pairs, and two in 14. Of the sample's 1845 distances, the second search was over 0.05 eV lower at 5 (at worst by 0.08 eV, for Mg–La at 2.2 Å, or 4% of its energy of 2.11 eV), and the first at 4 (at worst by 0.12 eV, for Br–Zr at 2 Å, or 7.1% of its energy of -1.67 eV). At 24 test geometries of 12 pairs, a much finer grid, exact integrals on the same density, and dropping fewer nearly dependent functions each moved r²SCAN's repulsion by at most 0.004 eV, and at most 0.7%.", "lab_check": "This sort of pair hasn't been checked against measurements, which we have only for pairs of noble gases. Pairs of noble gases missed our check against 26 curves of 14 pairs, which were fitted to the scattering of fast beams between 1954 and 1974, and mostly come from one review (Leonas, Sov. Phys. Usp. 15, 266 (1973)). At the middles of those curves, from 0.4 to 78 eV, r²SCAN's closest approach is off by a mean 5.4% (the mark was 5%, the signed mean is +3.7% and the worst 13%), CCSD(T)'s by 5.4% and the ZBL formula's by 9.7%. In its changes between pairs, of a mean 0.61 Å, r²SCAN is off by 21% (the mark was a third), with the right sign in 219 of the 222 over 0.1 Å.", "doubts": ["All the methods lack spin–orbit coupling, which is strong in Bi. In rough tests of six pairs with W, Pt, Pb or Bi (smeared r²SCAN without spin, in the double-zeta basis), it raised the repulsion by 8 to 48% at 2 to 5 eV, and moved it by up to 5% near 35 eV, and by at most 0.6% over 200 eV. So the last few eV are probably too low, and the free atom's spin needn't be the real one's."], "free_atoms_in_r²SCAN": {"Lu": {"spin": 1, "highest_filled_level_eV": -2.62}, "Bi": {"spin": 3, "highest_filled_level_eV": -5.56}}, "energies_eV": [{"distance_Å": 0.45, "r²SCAN": 7796.4, "LDA": 7777.0, "PBE0": 7790.1, "ωB97M-V": 7795.1, "Hartree–Fock": 7799.4, "ZBL": 9028.5, "Kr–C": 7377.5, "Molière": 9480.6}, {"distance_Å": 0.5, "r²SCAN": 5452.1, "LDA": 5436.4, "PBE0": 5447.1, "ωB97M-V": 5451.3, "Hartree–Fock": 5453.2, "ZBL": 6462.6, "Kr–C": 5193.3, "Molière": 6859.2}, {"distance_Å": 0.6, "r²SCAN": 2795.8, "LDA": 2785.4, "PBE0": 2792.8, "ωB97M-V": 2795.9, "Hartree–Fock": 2795.8, "ZBL": 3491.1, "Kr–C": 2715.0, "Molière": 3703.6}, {"distance_Å": 0.7, "r²SCAN": 1550.6, "LDA": 1542.9, "PBE0": 1548.9, "ωB97M-V": 1551.3, "Hartree–Fock": 1552.6, "ZBL": 1988.9, "Kr–C": 1496.0, "Molière": 2059.5}, {"distance_Å": 0.8, "r²SCAN": 900.2, "LDA": 894.1, "PBE0": 899.3, "ωB97M-V": 901.3, "Hartree–Fock": 903.9, "ZBL": 1179.5, "Kr–C": 854.9, "Molière": 1169.5}, {"distance_Å": 0.9, "r²SCAN": 542.8, "LDA": 537.9, "PBE0": 542.5, "ωB97M-V": 544.1, "Hartree–Fock": 547.6, "ZBL": 722.6, "Kr–C": 501.3, "Molière": 674.7}, {"distance_Å": 1.0, "r²SCAN": 339.8, "LDA": 335.6, "PBE0": 339.8, "ωB97M-V": 341.0, "Hartree–Fock": 345.0, "ZBL": 455.1, "Kr–C": 299.5, "Molière": 394.1}, {"distance_Å": 1.1, "r²SCAN": 219.6, "LDA": 215.9, "PBE0": 219.7, "ωB97M-V": 220.7, "Hartree–Fock": 224.9, "MP2": 218.4, "CCSD(T)": 220.7, "ZBL": 293.8, "Kr–C": 181.4, "Molière": 232.6}, {"distance_Å": 1.2, "r²SCAN": 144.9, "LDA": 141.7, "PBE0": 145.2, "ωB97M-V": 146.1, "Hartree–Fock": 150.0, "MP2": 144.3, "CCSD(T)": 146.1, "ZBL": 193.9, "Kr–C": 111.0, "Molière": 138.4}, {"distance_Å": 1.3, "r²SCAN": 96.62, "LDA": 93.85, "PBE0": 96.98, "ωB97M-V": 97.79, "Hartree–Fock": 101.6, "MP2": 96.18, "CCSD(T)": 97.86, "ZBL": 130.6, "Kr–C": 68.51, "Molière": 82.9}, {"distance_Å": 1.4, "r²SCAN": 64.88, "LDA": 61.98, "PBE0": 65.14, "ωB97M-V": 65.5, "Hartree–Fock": 69.51, "MP2": 63.96, "CCSD(T)": 65.49, "ZBL": 89.49, "Kr–C": 42.57, "Molière": 49.97}, {"distance_Å": 1.5, "r²SCAN": 43.48, "LDA": 40.7, "PBE0": 43.53, "ωB97M-V": 43.81, "Hartree–Fock": 47.89, "MP2": 42.37, "CCSD(T)": 43.77, "ZBL": 62.34, "Kr–C": 26.6, "Molière": 30.27}, {"distance_Å": 1.6, "r²SCAN": 28.93, "LDA": 26.45, "PBE0": 28.99, "ωB97M-V": 29.22, "Hartree–Fock": 33.02, "MP2": 27.9, "CCSD(T)": 29.15, "ZBL": 44.04, "Kr–C": 16.7, "Molière": 18.42}, {"distance_Å": 1.8, "r²SCAN": 12.24, "LDA": 10.22, "PBE0": 12.31, "ωB97M-V": 12.51, "Hartree–Fock": 15.79, "MP2": 11.4, "CCSD(T)": 12.39, "ZBL": 22.77, "Kr–C": 6.661, "Molière": 6.897}, {"distance_Å": 2.0, "r²SCAN": 4.154, "LDA": 2.476, "PBE0": 4.221, "ωB97M-V": 4.457, "Hartree–Fock": 7.264, "MP2": 3.501, "CCSD(T)": 4.285, "ZBL": 12.22, "Kr–C": 2.69, "Molière": 2.615}, {"distance_Å": 2.2, "r²SCAN": 0.252, "LDA": -1.188, "PBE0": 0.3, "ωB97M-V": 0.571, "Hartree–Fock": 2.909, "MP2": -0.262, "CCSD(T)": 0.345, "ZBL": 6.741, "Kr–C": 1.098, "Molière": 1.002}, {"distance_Å": 2.4, "r²SCAN": -1.429, "LDA": -2.718, "PBE0": -1.403, "ωB97M-V": -1.105, "Hartree–Fock": 0.903, "MP2": -1.83, "CCSD(T)": -1.386, "ZBL": 3.793, "Kr–C": 0.452, "Molière": 0.387}, {"distance_Å": 2.6, "r²SCAN": -1.917, "LDA": -3.119, "PBE0": -1.911, "ωB97M-V": -1.595, "Hartree–Fock": -0.105, "MP2": -2.214, "CCSD(T)": -1.929, "ZBL": 2.165, "Kr–C": 0.187, "Molière": 0.15}], "closest_approach": {"about": "The turning point of a head-on collision with that energy in the centre-of-mass frame, by interpolating each method's energies.", "values": [{"energy_eV": 1, "distance_Å": {"r²SCAN": 2.146, "LDA": 2.063, "PBE0": 2.15, "ωB97M-V": 2.167, "Hartree–Fock": 2.388, "MP2": 2.113, "CCSD(T)": 2.153, "ZBL": 2.882, "Kr–C": 2.221, "Molière": 2.2}, "formulas'_errors_in_%_of_r²SCAN's_distance": {"ZBL": 34.3, "Kr–C": 3.5, "Molière": 2.5}, "of_the_methods_but_Hartree–Fock": {"spread_in_%_of_r²SCAN's_distance": 4.9, "against_ZBL": "all stop the atoms closer together"}}, {"energy_eV": 3, "distance_Å": {"r²SCAN": 2.045, "LDA": 1.98, "PBE0": 2.048, "ωB97M-V": 2.058, "Hartree–Fock": 2.194, "MP2": 2.019, "CCSD(T)": 2.05, "ZBL": 2.483, "Kr–C": 1.976, "Molière": 1.972}, "formulas'_errors_in_%_of_r²SCAN's_distance": {"ZBL": 21.4, "Kr–C": -3.4, "Molière": -3.6}, "of_the_methods_but_Hartree–Fock": {"spread_in_%_of_r²SCAN's_distance": 3.8, "against_ZBL": "all stop the atoms closer together"}}, {"energy_eV": 10, "distance_Å": {"r²SCAN": 1.843, "LDA": 1.804, "PBE0": 1.844, "ωB97M-V": 1.848, "Hartree–Fock": 1.92, "MP2": 1.826, "CCSD(T)": 1.846, "ZBL": 2.067, "Kr–C": 1.711, "Molière": 1.724}, "formulas'_errors_in_%_of_r²SCAN's_distance": {"ZBL": 12.2, "Kr–C": -7.1, "Molière": -6.4}, "of_the_methods_but_Hartree–Fock": {"spread_in_%_of_r²SCAN's_distance": 2.4, "against_ZBL": "all stop the atoms closer together"}}, {"energy_eV": 30, "distance_Å": {"r²SCAN": 1.591, "LDA": 1.571, "PBE0": 1.592, "ωB97M-V": 1.594, "Hartree–Fock": 1.626, "MP2": 1.583, "CCSD(T)": 1.593, "ZBL": 1.715, "Kr–C": 1.474, "Molière": 1.502}, "formulas'_errors_in_%_of_r²SCAN's_distance": {"ZBL": 7.8, "Kr–C": -7.3, "Molière": -5.6}, "of_the_methods_but_Hartree–Fock": {"spread_in_%_of_r²SCAN's_distance": 1.4, "against_ZBL": "all stop the atoms closer together"}}, {"energy_eV": 100, "distance_Å": {"r²SCAN": 1.291, "LDA": 1.285, "PBE0": 1.292, "ωB97M-V": 1.294, "Hartree–Fock": 1.304, "MP2": 1.29, "CCSD(T)": 1.295, "ZBL": 1.37, "Kr–C": 1.222, "Molière": 1.263}, "formulas'_errors_in_%_of_r²SCAN's_distance": {"ZBL": 6.1, "Kr–C": -5.4, "Molière": -2.2}, "of_the_methods_but_Hartree–Fock": {"spread_in_%_of_r²SCAN's_distance": 0.8, "against_ZBL": "all stop the atoms closer together"}}, {"energy_eV": 300, "distance_Å": {"r²SCAN": 1.028, "LDA": 1.025, "PBE0": 1.028, "ωB97M-V": 1.029, "Hartree–Fock": 1.032, "ZBL": 1.095, "Kr–C": 1.0, "Molière": 1.052}, "formulas'_errors_in_%_of_r²SCAN's_distance": {"ZBL": 6.5, "Kr–C": -2.7, "Molière": 2.3}, "of_the_methods_but_Hartree–Fock": {"spread_in_%_of_r²SCAN's_distance": 0.4, "against_ZBL": "all stop the atoms closer together"}}, {"energy_eV": 1000, "distance_Å": {"r²SCAN": 0.78, "LDA": 0.779, "PBE0": 0.78, "ωB97M-V": 0.78, "Hartree–Fock": 0.781, "ZBL": 0.833, "Kr–C": 0.771, "Molière": 0.828}, "formulas'_errors_in_%_of_r²SCAN's_distance": {"ZBL": 6.8, "Kr–C": -1.1, "Molière": 6.2}, "of_the_methods_but_Hartree–Fock": {"spread_in_%_of_r²SCAN's_distance": 0.2, "against_ZBL": "all stop the atoms closer together"}}, {"energy_eV": 3000, "distance_Å": {"r²SCAN": 0.589, "LDA": 0.588, "PBE0": 0.589, "ωB97M-V": 0.589, "Hartree–Fock": 0.589, "ZBL": 0.626, "Kr–C": 0.584, "Molière": 0.635}, "formulas'_errors_in_%_of_r²SCAN's_distance": {"ZBL": 6.3, "Kr–C": -0.8, "Molière": 7.9}, "of_the_methods_but_Hartree–Fock": {"spread_in_%_of_r²SCAN's_distance": 0.1, "against_ZBL": "all stop the atoms closer together"}}]}, "momentum_transfer_cross_section": {"about": "The classical scattering integral of 1 − cos θ over the impact area, at that energy in the centre-of-mass frame, by our own quadrature. A calculated curve counts only where it's positive, so the pair's attraction is left out. The nuclear stopping is the energy that the moving atom loses to one at rest, integrated over the impact area, and so is that area times half its loss in a head-on collision. It's for the elements' mean masses, and leaves out electronic stopping.", "values": [{"energy_eV": 100, "area_Å²": {"r²SCAN": 6.01, "LDA": 5.93, "PBE0": 6.02, "ωB97M-V": 6.03, "Hartree–Fock": 6.14, "MP2": 5.99, "CCSD(T)": 6.03, "ZBL": 6.72, "Kr–C": 5.23, "Molière": 5.54}, "formulas'_errors_in_%_of_r²SCAN's_area": {"ZBL": 11.8, "Kr–C": -13.0, "Molière": -7.9}, "nuclear_stopping": {"Lu on Bi": {"energy_in_the_laboratory_eV": 184, "eV_Å²": {"r²SCAN": 548.0, "ZBL": 613.0}}, "Bi on Lu": {"energy_in_the_laboratory_eV": 219, "eV_Å²": {"r²SCAN": 655.0, "ZBL": 732.0}}}}, {"energy_eV": 300, "area_Å²": {"r²SCAN": 3.89, "LDA": 3.86, "PBE0": 3.89, "ωB97M-V": 3.9, "Hartree–Fock": 3.92, "ZBL": 4.36, "Kr–C": 3.58, "Molière": 3.91}, "formulas'_errors_in_%_of_r²SCAN's_area": {"ZBL": 12.1, "Kr–C": -7.8, "Molière": 0.6}, "nuclear_stopping": {"Lu on Bi": {"energy_in_the_laboratory_eV": 551, "eV_Å²": {"r²SCAN": 1060.0, "ZBL": 1190.0}}, "Bi on Lu": {"energy_in_the_laboratory_eV": 658, "eV_Å²": {"r²SCAN": 1270.0, "ZBL": 1420.0}}}}, {"energy_eV": 1000, "area_Å²": {"r²SCAN": 2.27, "LDA": 2.26, "PBE0": 2.27, "ωB97M-V": 2.27, "Hartree–Fock": 2.27, "ZBL": 2.58, "Kr–C": 2.2, "Molière": 2.5}, "formulas'_errors_in_%_of_r²SCAN's_area": {"ZBL": 13.7, "Kr–C": -3.0, "Molière": 10.3}, "nuclear_stopping": {"Lu on Bi": {"energy_in_the_laboratory_eV": 1837, "eV_Å²": {"r²SCAN": 2070.0, "ZBL": 2350.0}}, "Bi on Lu": {"energy_in_the_laboratory_eV": 2194, "eV_Å²": {"r²SCAN": 2470.0, "ZBL": 2810.0}}}}, {"energy_eV": 3000, "area_Å²": {"r²SCAN": 1.32, "LDA": 1.32, "PBE0": 1.32, "ωB97M-V": 1.32, "Hartree–Fock": 1.32, "ZBL": 1.5, "Kr–C": 1.3, "Molière": 1.53}, "formulas'_errors_in_%_of_r²SCAN's_area": {"ZBL": 13.7, "Kr–C": -1.4, "Molière": 15.8}, "nuclear_stopping": {"Lu on Bi": {"energy_in_the_laboratory_eV": 5512, "eV_Å²": {"r²SCAN": 3620.0, "ZBL": 4110.0}}, "Bi on Lu": {"energy_in_the_laboratory_eV": 6583, "eV_Å²": {"r²SCAN": 4320.0, "ZBL": 4910.0}}}}]}, "electronic_states": {"about": "In r²SCAN. The screening is the energy as a share of the bare nuclei's repulsion. The spin is the excess of electrons with one spin over those with the other, or 2S. Where S² is well over S(S + 1), the determinant mixes several spin states, and its spin needn't be the true ground state's. Other methods' spins are given where their lowest configuration's differs. A dipole is positive if the second atom's end is. The next configuration's energy is over the lowest's, and is given only where one that was run lies within 1 eV. It has to differ in its numbers of σ, π, δ or φ electrons, or of doubly filled orbitals.", "values": [{"distance_Å": 0.45, "screening": 0.0413, "electrons": "50 σ, 64 π, 32 δ, 8 φ", "spin": 0, "S²": 0.0, "highest_filled_level_eV": -4.33, "dipole_D": -2.53, "starts_tried": 12}, {"distance_Å": 0.5, "screening": 0.0321, "electrons": "51 σ, 64 π, 31 δ, 8 φ", "spin": 2, "S²": 2.01, "highest_filled_level_eV": -3.01, "dipole_D": -2.18, "next_configuration_eV": 0.11, "starts_tried": 19}, {"distance_Å": 0.6, "screening": 0.0198, "electrons": "52 σ, 64 π, 30 δ, 8 φ", "spin": 2, "S²": 2.04, "highest_filled_level_eV": -4.14, "dipole_D": -5.63, "next_configuration_eV": 0.39, "starts_tried": 18}, {"distance_Å": 0.7, "screening": 0.0128, "electrons": "52 σ, 64 π, 30 δ, 8 φ", "spin": 2, "S²": 2.01, "highest_filled_level_eV": -5.08, "dipole_D": -5.79, "next_configuration_eV": 0.85, "starts_tried": 18}, {"distance_Å": 0.8, "screening": 0.00849, "electrons": "52 σ, 64 π, 30 δ, 8 φ", "spin": 2, "S²": 2.01, "highest_filled_level_eV": -5.03, "dipole_D": -5.2, "next_configuration_eV": 0.83, "starts_tried": 21}, {"distance_Å": 0.9, "screening": 0.00576, "electrons": "52 σ, 64 π, 30 δ, 8 φ", "spin": 2, "S²": 2.01, "highest_filled_level_eV": -4.9, "dipole_D": -5.13, "next_configuration_eV": 0.79, "starts_tried": 19}, {"distance_Å": 1.0, "screening": 0.004, "electrons": "52 σ, 64 π, 30 δ, 8 φ", "spin": 2, "S²": 2.01, "highest_filled_level_eV": -4.42, "dipole_D": -5.25, "next_configuration_eV": 0.74, "starts_tried": 20}, {"distance_Å": 1.1, "screening": 0.00285, "electrons": "52 σ, 64 π, 30 δ, 8 φ", "spin": 2, "S²": 2.01, "highest_filled_level_eV": -3.9, "dipole_D": -5.33, "next_configuration_eV": 0.3, "starts_tried": 21}, {"distance_Å": 1.2, "screening": 0.00205, "electrons": "53 σ, 64 π, 29 δ, 8 φ", "spin": 2, "S²": 2.01, "highest_filled_level_eV": -4.66, "dipole_D": -2.32, "next_configuration_eV": 0.47, "starts_tried": 16}, {"distance_Å": 1.3, "screening": 0.00148, "electrons": "53 σ, 64 π, 29 δ, 8 φ", "spin": 2, "S²": 2.01, "highest_filled_level_eV": -4.59, "dipole_D": -2.58, "next_configuration_eV": 0.87, "starts_tried": 16}, {"distance_Å": 1.4, "screening": 0.00107, "electrons": "53 σ, 64 π, 29 δ, 8 φ", "spin": 2, "S²": 2.01, "highest_filled_level_eV": -3.99, "dipole_D": -2.58, "spin_in_other_methods": {"LDA": 0, "PBE0": 0, "ωB97M-V": 0, "MP2": 0, "CCSD(T)": 0}, "next_configuration_eV": 0.23, "starts_tried": 21}, {"distance_Å": 1.5, "screening": 0.000769, "electrons": "54 σ, 64 π, 28 δ, 8 φ", "spin": 0, "S²": 0.0, "highest_filled_level_eV": -4.54, "dipole_D": -0.91, "next_configuration_eV": 0.28, "starts_tried": 16}, {"distance_Å": 1.6, "screening": 0.000546, "electrons": "54 σ, 64 π, 28 δ, 8 φ", "spin": 0, "S²": 0.0, "highest_filled_level_eV": -4.52, "dipole_D": -0.88, "next_configuration_eV": 0.7, "starts_tried": 14}, {"distance_Å": 1.8, "screening": 0.00026, "electrons": "54 σ, 64 π, 28 δ, 8 φ", "spin": 0, "S²": 0.0, "highest_filled_level_eV": -4.6, "dipole_D": -1.47, "starts_tried": 14}, {"distance_Å": 2.0, "screening": 9.79e-05, "electrons": "54 σ, 64 π, 28 δ, 8 φ", "spin": 0, "S²": 0.0, "highest_filled_level_eV": -4.76, "dipole_D": -2.86, "starts_tried": 14}, {"distance_Å": 2.2, "screening": 6.53e-06, "electrons": "54 σ, 64 π, 28 δ, 8 φ", "spin": 0, "S²": 0.0, "highest_filled_level_eV": -4.8, "dipole_D": -4.15, "starts_tried": 14}, {"distance_Å": 2.4, "screening": -4.04e-05, "electrons": "54 σ, 64 π, 28 δ, 8 φ", "spin": 0, "S²": 0.0, "highest_filled_level_eV": -4.43, "dipole_D": -5.09, "next_configuration_eV": 0.63, "starts_tried": 16}, {"distance_Å": 2.6, "screening": -5.87e-05, "electrons": "54 σ, 64 π, 28 δ, 8 φ", "spin": 0, "S²": 0.0, "highest_filled_level_eV": -4.17, "dipole_D": -5.71, "spin_in_other_methods": {"Hartree–Fock": 2}, "next_configuration_eV": 0.2, "starts_tried": 18}]}, "convergence_with_the_basis": [{"distance_Å": 0.6, "r²SCAN_eV": {"double_zeta": 2831.5, "triple_zeta": 2795.8, "quadruple_zeta": 2788.3}, "triple_over_quadruple_in_%": 0.3}, {"distance_Å": 1.0, "r²SCAN_eV": {"double_zeta": 348.2, "triple_zeta": 339.8, "quadruple_zeta": 337.3}, "triple_over_quadruple_in_%": 0.7}, {"distance_Å": 1.6, "r²SCAN_eV": {"double_zeta": 29.16, "triple_zeta": 28.93, "quadruple_zeta": 28.77}, "triple_over_quadruple_in_%": 0.6}, {"distance_Å": 2.0, "r²SCAN_eV": {"double_zeta": 4.181, "triple_zeta": 4.154, "quadruple_zeta": 4.13}, "triple_over_quadruple_in_%": 0.6}], "against_VASP": {"about": "How close VASP's PAW files can come. These are other runs than those above: r²SCAN without spin and with Fermi smearing of 0.3 eV, for the pair and its atoms, so that both codes treat spin and occupations alike. The values are free energies. VASP had its PBE-made files, a cubic box of 11 Å and the stated cutoff. Its error is against PySCF with all electrons, and includes those of its frozen cores, its overlapping spheres, its cutoff and its box, and that of PySCF's basis. The box's reached 3.5% in tests with Cs, at 3 eV. VASP's error is given as a percentage only where the all-electron repulsion is over 3 eV. A null is a run that didn't converge or finish, as VASP's may not where its spheres overlap far.", "values": [{"distance_Å": 1.2, "all_electrons_eV": 144.5, "VASP_eV": {"Lu_3 and Bi at 400 eV": 21.93, "Lu and Bi_d at 400 eV": 99.61, "Lu and Bi_sv_GW at 900 eV": 219.7}, "error_in_%": {"Lu_3 and Bi at 400 eV": -84.8, "Lu and Bi_d at 400 eV": -31.1, "Lu and Bi_sv_GW at 900 eV": 52.0}}, {"distance_Å": 1.3, "all_electrons_eV": 96.29, "VASP_eV": {"Lu_3 and Bi at 400 eV": 18.17, "Lu and Bi_d at 400 eV": 71.97, "Lu and Bi_sv_GW at 900 eV": 137.9}, "error_in_%": {"Lu_3 and Bi at 400 eV": -81.1, "Lu and Bi_d at 400 eV": -25.3, "Lu and Bi_sv_GW at 900 eV": 43.3}}, {"distance_Å": 1.4, "all_electrons_eV": 64.31, "VASP_eV": {"Lu_3 and Bi at 400 eV": 15.98, "Lu and Bi_d at 400 eV": 53.11, "Lu and Bi_sv_GW at 900 eV": 86.05}, "error_in_%": {"Lu_3 and Bi at 400 eV": -75.1, "Lu and Bi_d at 400 eV": -17.4, "Lu and Bi_sv_GW at 900 eV": 33.8}}, {"distance_Å": 1.5, "all_electrons_eV": 42.85, "VASP_eV": {"Lu_3 and Bi at 400 eV": 14.22, "Lu and Bi_d at 400 eV": 38.53, "Lu and Bi_sv_GW at 900 eV": 53.51}, "error_in_%": {"Lu_3 and Bi at 400 eV": -66.8, "Lu and Bi_d at 400 eV": -10.1, "Lu and Bi_sv_GW at 900 eV": 24.9}}, {"distance_Å": 1.6, "all_electrons_eV": 28.37, "VASP_eV": {"Lu_3 and Bi at 400 eV": 12.36, "Lu and Bi_d at 400 eV": 27.29, "Lu and Bi_sv_GW at 900 eV": 33.37}, "error_in_%": {"Lu_3 and Bi at 400 eV": -56.4, "Lu and Bi_d at 400 eV": -3.8, "Lu and Bi_sv_GW at 900 eV": 17.6}}, {"distance_Å": 1.8, "all_electrons_eV": 11.71, "VASP_eV": {"Lu_3 and Bi at 400 eV": 7.762, "Lu and Bi_d at 400 eV": 12.25, "Lu and Bi_sv_GW at 900 eV": 12.82}, "error_in_%": {"Lu_3 and Bi at 400 eV": -33.7, "Lu and Bi_d at 400 eV": 4.6, "Lu and Bi_sv_GW at 900 eV": 9.5}}, {"distance_Å": 2.0, "all_electrons_eV": 3.611, "VASP_eV": {"Lu_3 and Bi at 400 eV": 2.93, "Lu and Bi_d at 400 eV": 3.948, "Lu and Bi_sv_GW at 900 eV": 3.931}, "error_in_%": {"Lu_3 and Bi at 400 eV": -18.9, "Lu and Bi_d at 400 eV": 9.3, "Lu and Bi_sv_GW at 900 eV": 8.9}}, {"distance_Å": 2.2, "all_electrons_eV": -0.322, "VASP_eV": {"Lu_3 and Bi at 400 eV": -0.393, "Lu and Bi_d at 400 eV": -0.186, "Lu and Bi_sv_GW at 900 eV": -0.188}}, {"distance_Å": 2.4, "all_electrons_eV": -2.097, "VASP_eV": {"Lu_3 and Bi at 400 eV": -2.09, "Lu and Bi_d at 400 eV": -2.019, "Lu and Bi_sv_GW at 900 eV": -2.018}}]}, "run_times": ["a free atom's levels in PySCF, in r²SCAN and then Hartree–Fock, to choose its frozen core, 2 runs (1 atoms): 11 to 18 s each on 16 vCPUs (AMD EPYC, Intel Xeon).", "all-electron runs of a free atom in PySCF: a search of its configurations in r²SCAN, and then LDA, PBE0, ωB97M-V, Hartree–Fock, MP2 and CCSD(T), 2 runs (1 atoms): 89 to 147 s each on 16 vCPUs (AMD EPYC).", "all-electron runs of the pair at each distance in PySCF: a search of its configurations in r²SCAN, and then LDA, PBE0, ωB97M-V, Hartree–Fock, MP2 and CCSD(T) (2 atoms): 16,811 s on 32 vCPUs (AMD EPYC).", "a search of the pair's configurations, in all-electron Hartree–Fock in PySCF (2 atoms): 11,287 s on 32 vCPUs (AMD EPYC).", "all-electron runs of a free atom in PySCF, from each high-spin filling of its s and d orbitals: r²SCAN, LDA, PBE0, ωB97M-V, Hartree–Fock, MP2 and CCSD(T) (1 atoms): 289 s on 16 vCPUs (Intel Xeon).", "all-electron r²SCAN single points without spin in PySCF, of the pair and its atoms (2 atoms): 727 s on 16 vCPUs (AMD EPYC)."]}